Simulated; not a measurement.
{"formula": "La2CuGaSe5", "space_group": "Cmc2_1", "property": "point defect", "of": {"defect": "Ga on La's site", "site": ["La", "4a", 0, 0.1174, 0]}, "method": {"name": "DD-RSH-CAM supercell at one k-point, with the atoms held where r²SCAN+rVV10 left them after a search in PBEsol, and corrected for its size", "program": "VASP 6.6.1, with our DFT code for the band gap and the permittivities, and pydefect 0.10.1 for the correction"}, "notes": ["Charges from +2 to −2 were calculated, in a supercell of 54 atoms whose images lie 10.9 Å apart. There, at one mean-value k-point, away from Γ, VASP relaxed 19 defect structures with PBEsol, and then, with r²SCAN+rVV10, the best at each charge that the defect held. A relaxation stops, often at its first step in the second functional, once it is predicted to gain under 4 meV more in the first or 8 meV in the second, and that gain is counted. One that runs out of steps may have up to 50 meV left. The size correction (after Kumagai and Oba) uses a static permittivity of 16.7 to 18.6 by axis. Of two sites it is on the one that is lowest at a charge of 0, by 0.41 eV in PBEsol. Its other charges were started only there, and on another site its levels may differ.", "The remaining notes are on the crystal's structure and ground state.", "r²SCAN+rVV10 puts Cu's and Ag's filled d levels too high, so such a compound's gap is typically 0.6 to 1.1 eV too narrow, and can close."], "caution": "Some of these results are doubtful; see the notes after them.", "structure": {"cell": {"a": 4.085, "b": 17.989, "c": 11.919}, "sites": [["La", "4a", 0, 0.1174, 0], ["La", "4a", 0, 0.1323, 0.3838], ["Cu", "4a", 0, 0.2457, 0.6018], ["Ga", "4a", 0, 0.4259, 0.2312], ["Se", "4a", 0, 0.0434, 0.6251], ["Se", "4a", 0, 0.2933, 0.0264], ["Se", "4a", 0, 0.3136, 0.3373], ["Se", "4a", 0, 0.3614, 0.6894], ["Se", "4a", 0, 0.4992, 0.903]], "relaxed_in": "r²SCAN+rVV10", "starting_structure": "a calculated one from the Alexandria database"}, "values": {"host_band_gap_eV": 1.61, "stable_charges": [0, -1], "further_charges_may_be_stable": true, "transition_levels": [{"charges": "0/-1", "above_valence_band_eV": 1.42, "below_conduction_band_eV": 0.19}]}, "ground_state": {"method": "r²SCAN+rVV10", "program": "our DFT code", "energy_above_hull_meV_per_atom": 43, "magnetic_order": "none"}, "notes_on_the_results": {"notes": ["VASP then ran DD-RSH-CAM on three of the defect's structures and on the perfect cell, with the atoms held. Those are the states that were stable in r²SCAN or might become so, and the hybrid hasn't tested any other charge. The valence-band top is the perfect cell's highest level, moved by r²SCAN's step from its k-point to the true top, and the gap of 1.6 eV is DD-RSH-CAM's by our DFT code. DD-RSH-CAM's share of exact exchange falls from 100% at short range to 11% at long range, which is the inverse of the crystal's electronic permittivity, and is half way between at 0.4 Å. In our tests DD-RSH-CAM gives Cu₂O its measured gap, but makes those of CuCl, CuBr and CuI 0.5 to 0.8 eV too wide.", "As the Fermi level rises through the gap, the defect's charge seems to go from 0 to −1. (0/−1) lies 1.42 eV above the valence-band top and 0.19 eV below the conduction-band bottom. No positive state was found to be stable in the gap.", "Counting from the valence-band top, the study from r²SCAN+rVV10's energies, in HSE06's gap of 1.4 eV, has (0/−1) at 1.07 eV; (−1/−2) at 1.31 eV. That puts (0/−1) 0.33 eV and (−1/−2) 0.09 eV below HSE06's conduction-band bottom.", "At a charge of 0, it has 3 Se at 2.32 to 2.36 Å and 2 Cu at 3.53 to 3.59 Å, where La had 8 Se at 3.07 to 3.25 Å and 2 Cu at 3.42 Å (of which 5 Se are now 4.11 to 5.18 Å away), and lies 2.0 Å off the site. At a charge of −1, with one unpaired electron and 49% of the atoms' spin on one Ga, it has 3 Se at 2.50 to 2.53 Å and 2 Cu at 3.28 Å, where La had 8 Se at 3.07 to 3.25 Å and 2 Cu at 3.42 Å (of which 5 Se are now 3.68 to 4.33 Å away), and lies 1.1 Å off the site.", "Much of the conduction-band bottom lies on La, whose 4f levels r²SCAN+rVV10 misplaces, so the defect's levels are less sure than usual.", "At a charge of 0 it has moved so far that it is really an interstitial beside a vacancy. An electron that might trap itself beside it wasn't sought. Only the nearest neighbours are listed, so longer bonds may be left out.", "The study in r²SCAN has these doubts, which the hybrid hasn't tested. A separate search, for the crystal's doping limits, found this defect lower, with a formation energy at the valence-band top of 3.56 eV at a charge of −2, though perhaps on another site. So a stable charge or a level may be missing or wrong here."], "on_the_method": {"known_error": "This sort of defect wasn't checked systematically, but donors' levels deeper than 0.1 eV were 0.4 eV from measured ones on average, and anion vacancies' 0.2 eV."}}, "run_times": {"this_property": ["Our DFT code, r²SCAN DFPT permittivity and Born charges with their ground state (18 atoms, 81 k-points, 192-point k-mesh for the density and further k-points of its own for the field's response): 5.0 min on 16 vCPUs (Intel Xeon).", "Our DFT code, RPA@r²SCAN dielectric matrix at one q-point with its ground state (18 atoms, 3 k-points, 1,827 empty bands, 150 eV screening cutoff): 3.2 min on 16 vCPUs (Intel Xeon).", "Our DFT code, DD-RSH-CAM single point (18 atoms, 60 k-points): 9.3 min on 32 vCPUs (Intel Xeon).", "Our DFT code, r²SCAN single point, 2 runs (18 atoms): 20 s (24 k-points) and 55 s (120 k-points) on 4 vCPUs (AMD EPYC).", "Our DFT code, r²SCAN single point with band energies (18 atoms, 81 k-points, bands at 86 k-points): 35 s on 16 vCPUs (AMD EPYC).", "Our DFT code, r²SCAN single point with band energies, 2 runs (18 atoms, 81 k-points, bands at 4 k-points): 42 to 49 s each on 4 vCPUs (AMD EPYC).", "Our DFT code, HSE06 single point (18 atoms, 60 k-points): 5.3 min on 32 vCPUs (AMD EPYC).", "Our DFT code, r²SCAN DFPT Γ-point phonons, permittivity and Born charges with their ground state (18 atoms, 81 k-points, 192-point k-mesh for the density and further k-points of its own for the field's response): 5.6 min on 16 vCPUs (AMD EPYC).", "pydefect, finite-size charge corrections, 19 runs: 2 to 3 s each on 4 vCPUs, summing to 41 s.", "Its runs, timed or not, include those on the perfect crystal, and the semilocal search for the defect's structures."]}}